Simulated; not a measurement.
{"formula": "LaVOTe2", "space_group": "C2/m", "property": "orbital make-up of the electronic states", "method": {"name": "r²SCAN, with Löwdin's projections of the states", "program": "our DFT code", "known_error": "In our tests on 61 crystals, our DFT code and VASP agreed within 0.05 eV on a centre and 1 point on a share nine times in ten, but another choice of orbitals often changes a share by 10 to 60% of itself, and typically moves a centre by 0.1 eV, or by 0.3 for an early metal's d and 0.7 for a metal's p."}, "notes": ["Our DFT code projects the states on free atoms' orbitals, made orthogonal by Löwdin's method, and our own script averages over energy, so counts and shares are approximate.", "A shell's centre is the mean energy of the middle 80% of its filled states, over all its element's atoms, and its marks are the means around their 10% and 90% points. Its count includes its share of the bonds, so a formally empty shell has one too.", "What a shell has below the lowest energy that is counted, as in the 2s bands of N, O and F, is left out, so its count can be short.", "Energies are from the Fermi level, and states are counted down to −12 eV, or −17 for Te 5s. A shell may have gaps between its marks, so its centre is a mean and needn't be a level. Weight in a distant band can pull a mark far out, and the centre too.", "Densities of states are of both spins, and are converged to about 5%, except beside narrow peaks and in dips. Those at the Fermi level are averaged over about 0.1 eV, so beside a steep edge they take in its tail.", "The rest of the states lies in shells that aren't named, such as most elements' outer s, or in no orbital, as between the atoms. Most metals' empty p shells aren't projected on, so their neighbours' counts and shares take in part of that weight.", "The d shell of La is wide enough to take in part of the neighbours' states, so its weight in the filled states and at the Fermi level can be too high.", "The f shell of La is empty in the free atom, so its count is mixed in from other states, and its weight in the filled states and at the Fermi level depends much on the projection.", "These states are calculated without spin–orbit coupling, which would split Te 5p.", "The remaining notes are on the crystal's structure and ground state.", "r²SCAN can give a metal moments that are too large, or that the real one lacks, and can choose the wrong order."], "caution": "The crystal's structure or ground state is in some doubt; see the notes after the results.", "values": {"filled_shells": {"La 5d": {"electrons_per_atom": 1.5, "centre_eV": -4.03, "lower_mark_eV": -8.5, "upper_mark_eV": -1.5}, "La 4f": {"electrons_per_atom": 0.2, "centre_eV": -2.86, "lower_mark_eV": -5.0, "upper_mark_eV": -0.7}, "V 3d": {"electrons_per_atom": 3.7, "centre_eV": -1.58, "lower_mark_eV": -4.4, "upper_mark_eV": -0.3}, "O 2p": {"electrons_per_atom": 4.8, "centre_eV": -4.5, "lower_mark_eV": -5.4, "upper_mark_eV": -2.9}, "Te 5s": {"electrons_per_atom": 1.8, "centre_eV": -11.15, "lower_mark_eV": -11.8, "upper_mark_eV": -9.4}, "Te 5p": {"electrons_per_atom": 4.5, "centre_eV": -2.72, "lower_mark_eV": -4.6, "upper_mark_eV": -1.0}}, "states_at_the_fermi_level_per_eV_per_atom": 0.38, "mean_states_per_eV_per_atom_in_ranges_from_the_fermi_level": {"−1.5 to 0 eV": 0.57, "−0.3 to 0 eV": 0.34, "0 to 0.3 eV": 0.5, "0 to 1.5 eV": 0.21}, "shares_at_the_fermi_level_percent": {"V 3d": 68, "Te 5p": 19, "O 2p": 5, "La 5d": 3, "La 4f": 2, "the rest": 2}, "states_at_the_fermi_level_per_eV_per_atom_of_its_element": {"La 5d": 0.063, "La 4f": 0.038, "V 3d": 1.3, "O 2p": 0.1, "Te 5s": 0.004, "Te 5p": 0.18}}, "structure": {"cell": {"a": 12.17, "b": 4.11, "c": 9.229, "beta": 92.24}, "sites": [["La", "4i", 0.2178, 0, 0.3317], ["V", "2a", 0, 0, 0], ["V", "2d", 0, 0.5, 0.5], ["O", "4i", 0.3374, 0, 0.5503], ["Te", "4i", 0.0563, 0, 0.7029], ["Te", "4i", 0.357, 0, 0.9461]], "relaxed_in": "r²SCAN", "starting_structure": "a calculated one, made by putting other elements into a structure from the Materials Project or the Crystallography Open Database and relaxing it with the learned potential PET-OMat"}, "ground_state": {"method": "r²SCAN", "program": "our DFT code", "energy_above_hull_meV_per_atom": 58, "magnetic_order": "ferromagnetic", "kind_of_order_is_decided_in_this_method": false}, "notes_on_the_results": {"notes": ["Within 1.5 eV of the Fermi level the density of states, per eV and atom and averaged over about 0.1 eV, is highest (0.86) at −0.50 eV. It stays above half of that from −1.08 to −0.23 eV. Within 1.5 eV of the Fermi level it is lowest (0.006) at +0.90 eV.", "The remaining notes are on the crystal's structure and ground state.", "The magnetic order is undecided, since the lowest states are too close to rank with confidence."]}, "run_times": {"this_property": ["Our DFT code, r²SCAN single point with density of states (10 atoms, 324 k-points, 2,023-point k-mesh for the density of states, spin-polarised): 2.9 min on 16 vCPUs (AMD EPYC)."]}}